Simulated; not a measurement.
{"formula": "FeCr2Ti3(PO4)6", "space_group": "P1", "property": "relaxed structure and formation energy", "method": {"name": "r²SCAN+U (U = 2.5 eV on Fe, 1 eV on Cr and 1.4 eV on Ti)", "program": "dft", "known_error": "On oxides and halides with a U in our tests, it missed measured formation enthalpies by 0.03 eV per atom and volumes by 1% on average. Its competing phases and elements may have used any of our builds. Put on one zero, their energies agreed within 0.13 meV per atom in nine of ten, but about one magnetic run in fifty ended in another state."}, "notes": ["A learned potential took the relaxation's first steps, and DFT finished it. No distortion of lower symmetry was looked for, except any that an order of spins or orbitals brings, so the crystal may be unstable against one.", "The hull is built from a list of measured and predicted phases of these elements, in the same method. Most of those were relaxed by a learned potential and then loosely by DFT, which in a few left the potential's cell as it was.", "The energies of the metals with a U, and of O₂, F₂ and Cl₂, each have a shift that is fitted to measured formation enthalpies.", "A label such as Cr1 counts that element's sites, in the structure's order.", "The formation energy is relative to Fe's fitted energy, Cr's fitted energy, Ti's fitted energy, black P (measured enthalpies usually start from red P or else from white P, which lies higher) and O₂'s fitted energy.", "In our tests on oxides, the gap in r²SCAN with a U missed measured ones by 0.5 eV on average, and was about as often too wide as too narrow.", "r²SCAN+U can choose the wrong magnetic order, or give one to a crystal that really has none.", "With a U, an order of the d orbitals can distort a crystal far more than it really does."], "caution": "Some of these results are doubtful; see the notes after them.", "values": {"formation_energy_eV_per_atom": -2.601, "energy_above_hull_meV_per_atom": 48, "band_gap_eV": 0.59, "gap_is_direct": false, "least_direct_gap_eV": 0.6, "density_g_per_cm3": 3.26, "volume_Å3_per_atom": 12.35, "magnetic_order": "ferromagnetic", "kind_of_order_is_decided_in_this_method": false, "net_moment_μB_per_formula_unit": 12.0, "dimensions_of_bonding": 3, "is_polar": true, "nearest_neighbours_Å": {"P–O": 1.48, "Ti–O": 1.86, "Fe–O": 2.0, "Cr–O": 2.07}, "neighbours": {"Fe": "6 O at 2.00 to 2.25 Å [FeO₆ octahedron, uneven bonds, angles 75 to 105°]", "Cr1": "6 O at 2.07 to 2.42 Å", "Cr2": "6 O at 2.12 to 2.47 Å", "Ti1 and Ti3": "6 O at 1.87 to 2.15 Å [TiO₆ octahedron, uneven bonds, angles 73 to 99°]", "Ti2": "6 O at 1.86 to 2.06 Å [TiO₆ octahedron, uneven bonds, angles 76 to 99°]", "P1, P2, P3, P4, P5 and P6": "4 O at 1.48 to 1.57 Å", "O1, O4, O8, O9, O12, O13, O16, O17 and O21": "1 P at 1.53 to 1.55 Å and 1 Ti at 1.86 to 1.90 Å (P–O–Ti 153 to 159°)", "O2, O10 and O18": "1 P at 1.54 to 1.56 Å, 1 Ti at 1.95 to 2.06 Å and 1 Cr at 2.17 to 2.42 Å", "O3, O7 and O22": "1 P at 1.50 to 1.52 Å, 1 Cr at 2.07 to 2.32 Å and 1 Fe at 2.09 to 2.25 Å", "O5, O20 and O24": "1 P at 1.48 to 1.49 Å and 1 Fe at 2.00 to 2.04 Å (P–O–Fe 144 to 147°)", "O6, O11, O15, O19 and O23": "1 P at 1.55 to 1.57 Å, 1 Ti at 2.03 to 2.15 Å and 1 Cr at 2.11 to 2.15 Å", "O14": "1 P at 1.54 Å, 1 Ti at 1.94 Å (P–O–Ti 143°) and 1 Cr at 2.47 Å"}, "shortest_distances_of_other_pairs_Å": {"Fe–Cr": 2.93, "Cr–Ti": 3.02}, "lowest_mixture_of_other_formulas": [{"formula": "CrPO4", "space_group": "Imma", "share_of_atoms": 0.333, "formation_energy_eV_per_atom": -2.47, "structure_is_from": "the Materials Project"}, {"formula": "TiPO4", "space_group": "Cmcm", "share_of_atoms": 0.333, "formation_energy_eV_per_atom": -2.883, "structure_is_from": "the Materials Project"}, {"formula": "FeTi4(PO4)6", "space_group": "R-3", "share_of_atoms": 0.243, "formation_energy_eV_per_atom": -2.76, "structure_is_from": "the Materials Project"}, {"formula": "Fe3(PO4)2", "space_group": "P2_1/c", "share_of_atoms": 0.09, "formation_energy_eV_per_atom": -2.156, "structure_is_from": "the Materials Project"}], "energy_above_that_mixture_meV_per_atom": 48}, "structure": {"cell": {"a": 8.433, "b": 8.438, "c": 8.612, "alpha": 118.36, "beta": 91.71, "gamma": 118.9}, "sites": [["Fe", "1a", 0, 0, 0], ["Cr", "1a", 0.14, 0.718, 0.8621], ["Cr", "1a", 0.6413, 0.7139, 0.3563], ["Ti", "1a", 0.2817, 0.4208, 0.7116], ["Ti", "1a", 0.4956, 0.0029, 0.5039], ["Ti", "1a", 0.7858, 0.4135, 0.2072], ["P", "1a", 0.0945, 0.9141, 0.5989], ["P", "1a", 0.191, 0.5028, 0.1052], ["P", "1a", 0.3985, 0.229, 0.3241], ["P", "1a", 0.5875, 0.9129, 0.8181], ["P", "1a", 0.6886, 0.4959, 0.8935], ["P", "1a", 0.8899, 0.1927, 0.3947], ["O", "1a", 0.0238, 0.5105, 0.1699], ["O", "1a", 0.0543, 0.3761, 0.5853], ["O", "1a", 0.1003, 0.8795, 0.7557], ["O", "1a", 0.1363, 0.1398, 0.6671], ["O", "1a", 0.1729, 0.2969, 0.0481], ["O", "1a", 0.1899, 0.5355, 0.9419], ["O", "1a", 0.2383, 0.0428, 0.1403], ["O", "1a", 0.2475, 0.8986, 0.5137], ["O", "1a", 0.341, 0.3487, 0.4867], ["O", "1a", 0.3867, 0.6961, 0.2685], ["O", "1a", 0.3903, 0.7401, 0.8094], ["O", "1a", 0.4844, 0.1345, 0.3844], ["O", "1a", 0.5225, 0.5165, 0.8541], ["O", "1a", 0.5491, 0.884, 0.6275], ["O", "1a", 0.5577, 0.4066, 0.3017], ["O", "1a", 0.6298, 0.2662, 0.7404], ["O", "1a", 0.6365, 0.1362, 0.9824], ["O", "1a", 0.709, 0.5252, 0.0849], ["O", "1a", 0.7299, 0.0305, 0.4323], ["O", "1a", 0.742, 0.8794, 0.8408], ["O", "1a", 0.8254, 0.3139, 0.3491], ["O", "1a", 0.8788, 0.6591, 0.8959], ["O", "1a", 0.8968, 0.7403, 0.4392], ["O", "1a", 0.9402, 0.0644, 0.2426]], "relaxed_in": "r²SCAN+U (U = 2.5 eV on Fe, 1 eV on Cr and 1.4 eV on Ti)", "before_relaxation": {"source": "a calculated one from the Materials Project", "space_group": "R3", "cell": {"a": 8.672, "c": 21.189}, "sites": [["Fe", "3a", 0, 0, 0], ["Cr", "3a", 0, 0, 0.1417], ["Cr", "3a", 0, 0, 0.6441], ["Ti", "3a", 0, 0, 0.2894], ["Ti", "3a", 0, 0, 0.4995], ["Ti", "3a", 0, 0, 0.7912], ["P", "9b", 0.0014, 0.2957, 0.8952], ["P", "9b", 0.001, 0.7077, 0.3954], ["O", "9b", 0.0023, 0.8125, 0.3354], ["O", "9b", 0.0035, 0.1909, 0.8352], ["O", "9b", 0.008, 0.8182, 0.4537], ["O", "9b", 0.0141, 0.181, 0.562], ["O", "9b", 0.0236, 0.8322, 0.0699], ["O", "9b", 0.129, 0.4604, 0.6221], ["O", "9b", 0.171, 0.4858, 0.888], ["O", "9b", 0.1723, 0.6921, 0.3906]]}}, "notes_on_the_results": {"notes": ["The crystal's relaxation began in space group R3 with 36 atoms in the primitive cell, and didn't keep that symmetry.", "Through its 6 O, Fe shares a face with 1 Cr, and corners with 6 P. Through its 6 O, Cr1 shares faces with 1 Fe and 1 Ti, and corners with 6 P. Through its 6 O, Cr2 shares faces with 2 Ti, and corners with 6 P. Through its 6 O, each Ti shares a face with 1 Cr, and corners with 6 P. Through its 4 O, each P shares corners with 1 Fe, 2 Cr and 3 Ti.", "No other structure of this formula was found to lie lower.", "The magnetic order is undecided, since the lowest states are too close to rank with confidence.", "Occupations of the d shells' natural orbitals, out of 1 for each spin, with U = 1 eV on Cr and 2.5 eV on Fe and 1.4 eV on Ti: Fe, majority 1.00 × 3, 0.99 × 2 and minority 0.95, 0.10, 0.08, 0.03 × 2; Cr1, majority 0.99, 0.98 × 2, 0.95, 0.18 and minority 0.13, 0.08, 0.04 × 2, 0.03; Cr2, majority 0.99 × 2, 0.98, 0.96, 0.19 and minority 0.13, 0.07, 0.03 × 2, 0.02; Ti1, majority 0.28, 0.26, 0.20, 0.18, 0.14 and minority 0.28, 0.26, 0.17, 0.16, 0.14. Other sites are left out.", "The electrons with a U may settle in several states, and this is the lowest that a search found in this cell. The orbitals with a U have less symmetry than the starting structure, and the atoms were free to follow.", "The band gap runs from the top of the valence bands at the zone-boundary point k = (0.5, −0.5, 0.5) in the minority spin to the bottom of the conduction bands at Γ in the other. The least direct gap within one spin lies at the zone-boundary point k = (0, 0.5, −0.5). Here k is in the reciprocal axes of the conventional cell."]}, "run_times": {"relaxation_and_ground_state": ["The learned potential PET-OMat, first guess at the structure, which DFT may not use (36 atoms): 19 s on 4 vCPUs (AMD EPYC).", "r²SCAN+U single point (36 atoms, 3×3×3 k-mesh, spin-polarised): 71 s on 16 vCPUs (AMD EPYC).", "r²SCAN+U search for the lowest filling of the orbitals, 3 runs (36 atoms, spin-polarised, light settings): from 2.4 min (8 k-points) to 26 min (9 k-points) on 4 vCPUs (AMD EPYC), summing to 35 min.", "r²SCAN+U single point, 50 runs (spin-polarised): from 25 s (36 atoms, 3×3×3 k-mesh, light settings) to 4.3 min (72 atoms, 60 k-points) on 16 vCPUs (AMD EPYC), summing to 75 min.", "r²SCAN+U relaxation, 2 runs (36 atoms, spin-polarised): 3.7 min (50 k-points, 9 steps) and 4.2 min (48 k-points, 13 steps) on 16 vCPUs (AMD EPYC).", "r²SCAN+U single point with band energies, 2 runs (36 atoms, 120 k-points, spin-polarised): 2.7 min (bands at 59 k-points) and 4.4 min (bands at 198 k-points) on 16 vCPUs (AMD EPYC).", "Together these used 27 vCPU-hours."]}}